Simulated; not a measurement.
{"formula": "Ti5Rh6Cu", "space_group": "Immm", "property": "optical response and colour of a metal", "method": {"name": "r²SCAN", "program": "dft", "known_error": "In our tests on 21 metals, its reflectance near 633 nm missed the measured one by 4 percentage points in the median, but by 19 to 28 in copper, TiN and AuAl₂, and in an earlier test by 38 in VN."}, "notes": ["The spectrum is that of independent particles, without local fields or spin–orbit coupling. The free electrons' damping isn't calculated, but taken as 0.1 eV. The transitions between bands are smeared by 0.1 eV, and their lifetimes, which would smooth peaks and dips, are left out.", "A reflectance is a flat surface's at normal incidence, and the colour is that of its mirror reflection in daylight. They and ε are means over polarisations. The film is free-standing and has that mean ε, and the sunlight is AM1.5G. The sphere is far smaller than the wavelength, and a value for a range is a mean over photon energy. The dip is the lowest clear local minimum from 390 to 750 nm, and its place is only rough.", "The lowest plasmon is taken as the first energy at which ε₁ rises through zero with an ε₂ under 2, or under 5 if that zero is sharp. The strongest peak of energy loss can lie far higher. Over 8 eV ε₁ often grazes zero, so the plasmon can be many eV wide, and another zero could have counted. Its energy hasn't been tested against measurement."], "structure": {"cell": {"a": 4.176, "b": 6.658, "c": 12.42}, "sites": [["Ti", "2a", 0, 0, 0], ["Ti", "4i", 0, 0, 0.3533], ["Ti", "4j", 0.5, 0, 0.1773], ["Rh", "4h", 0, 0.2721, 0.5], ["Rh", "8l", 0, 0.2368, 0.1687], ["Cu", "2d", 0.5, 0, 0.5]], "relaxed_in": "r²SCAN", "starting_structure": "a calculated one from the Alexandria database"}, "values": {"unscreened_plasma_energy_of_free_electrons_eV": 3.44, "least_unscreened_plasma_energy_over_polarisations_eV": 2.22, "polarisation_of_plasmon_and_onset": "along b", "lowest_plasmon_eV": 11.09, "interband_onset_eV": null, "reflectance_percent": {"450 nm": 55, "550 nm": 50, "633 nm": 51, "650 nm": 52}, "permittivity_at_633_nm": {"ε1": 8.3, "ε2": 23}, "dip_in_reflectance": {"wavelength_nm": 570, "reflectance_percent": 50}, "interband_ε2": {"0.5 eV": 50, "0.75 eV": 33, "1 eV": 31, "1.25 eV": 31, "1.5 eV": 28, "2 eV": 22, "3 eV": 28, "5 eV": 11}, "colour_CIELAB": {"L*": 77, "a*": 1, "b*": -3, "C*": 4}, "sunlight_absorbed_by_an_opaque_piece_percent": 44, "daylight_through_a_10_nm_film_percent": 19, "width_of_hyperbolic_range_eV": 0.0, "absorption_of_a_small_sphere_in_water_um2_per_um3": {"400 to 700 nm": 8.3, "700 to 1350 nm": 4.5}, "mean_interband_ε2_from_800_to_2500_nm": 33}, "ground_state": {"method": "r²SCAN", "program": "dft", "energy_above_hull_meV_per_atom": 15, "magnetic_order": "none"}, "notes_on_the_results": {"notes": ["The free electrons' plasma energy is 3.44 eV (2.3 along a, 5.0 along b and 2.2 along c). The plasmon is given for light polarised along b, where the crystal conducts best. That polarisation's ε₁ first rises through zero at 1.16 eV, but with an ε₂ of 22 that is too damped to count as a plasmon. The lowest zero that is sharp, or has little loss, is the plasmon at 11.09 eV.", "Up to 8 eV, the mean ε₂ of the transitions between bands has a local peak of 28 at 3.1 eV. For light polarised along b, the ε₂ of the transitions between bands is already over 1 at 0.3 eV, the lowest energy that is looked at, so no onset is given. A clear window, in which it stays under 1 just above the plasmon, is looked for only where the plasmon lies under 5 eV.", "At 633 nm, depending on the polarisation, it reflects 53% along a, 46% along b and 55% along c, a contrast of 8 points by the unrounded values.", "The absorption of a small sphere of it in water has no strong, clear peak between 0.5 and 5 eV, but rises to 41 μm² per μm³ by 5 eV. The sphere's plasmon needs ε₁ near −3.5 and a small ε₂.", "From 0.56 eV to 1.16 eV, ε₁ is negative for one polarisation and positive for another, and that is the widest of several such stretches. But to count as hyperbolic it has to be larger in size than ε₂ in both, and no such range is 0.05 eV wide. Within that stretch it comes nearest at 0.94 eV, where ε is 15 + 41i along a, −13 + 23i along b and 18 + 33i along c."]}, "run_times": {"this_property": ["r²SCAN single point with independent-particle optics (12 atoms, 432 k-points, 202 bands, k·p interpolation between the k-points): 5.2 min on 4 vCPUs (AMD EPYC)."]}}